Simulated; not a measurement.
{"formula": "Th(SeO3)2", "space_group": "P2_1/c", "property": "large polarons", "method": {"name": "r²SCAN, by Fröhlich's model and Feynman's solution of it, from the band masses, the Born charges and the vibrations at Γ", "program": "dft", "known_error": "In our tests on six simple semiconductors and halides, the electrons' coupling lay within 20% of the value that follows from measurements in five (listed by Devreese, arXiv:cond-mat/0004497) and was half of it in CuCl (whose measured phonon we took from memory), and holes, edges of d or f bands and compounds of Pb, Bi or Po weren't tested."}, "notes": ["Spin–orbit coupling is left out. Where an edge is made of the levels of Th or Se, other than s levels, it can change that carrier's mass severalfold, and the other values change with the mass.", "Masses are in electron masses, at the polar phonons' energy from each band edge, and α is the Fröhlich coupling. The model leaves out short-range forces, which can trap a carrier whatever its α.", "Here k is in the reciprocal vectors of the cell that is given.", "The remaining notes are on the crystal's structure and ground state.", "The gap in r²SCAN is typically 20 to 30% too narrow, by our tests."], "caution": "Some of these results are doubtful; see the notes after them.", "values": {"electron_frohlich_coupling": null, "electron_polaron_binding_meV": null, "electron_polaron_mass_m_e": null, "hole_frohlich_coupling": 5.62, "hole_polaron_binding_meV": null, "hole_polaron_mass_m_e": null, "mean_longitudinal_polar_phonon_meV": 56}, "structure": {"cell": {"a": 7.206, "b": 10.872, "c": 8.734, "beta": 125.11}, "sites": [["Th", "4e", 0.245, 0.0983, 0.4843], ["Se", "4e", 0.1946, 0.7145, 0.9321], ["Se", "4e", 0.2884, 0.0673, 0.0663], ["O", "4e", 0.0122, 0.6022, 0.916], ["O", "4e", 0.06, 0.7425, 0.208], ["O", "4e", 0.1666, 0.0903, 0.1841], ["O", "4e", 0.3827, 0.6056, 0.9545], ["O", "4e", 0.4083, 0.2085, 0.0987], ["O", "4e", 0.4766, 0.0194, 0.7863]], "relaxed_in": "r²SCAN", "starting_structure": "a calculated one from the Materials Project"}, "ground_state": {"method": "r²SCAN", "program": "dft", "energy_above_hull_meV_per_atom": 0, "magnetic_order": "none"}, "notes_on_the_results": {"notes": ["ε∞ is 3.61 and ε₀ is 11.0, and 1/ε∞ − 1/ε₀, as a mean over directions, is 0.185. The longitudinal polar modes that screen most lie between 22 and 107 meV. One mean stands for them only roughly.", "Electrons, at Γ: the conductivity mass is 3.7, and α uses ⟨√m⟩² = 4.9. Summed over the polar modes, α is 6.77, and with a mean phonon of 55 meV the length √(ħ/2mω) is 3.7 Å. The polaron is bound by 432 meV, and its mass is 140. With the band's anisotropy, the coupling is taken to add to the polaron's mass as α = 8.22 would in a round band. By direction and band, the masses run from about 2.1 to 14 or more, so one mass stands for them only roughly. The polaron's binding and mass are unsure, since so strongly coupled a carrier may well trap itself and hop, which a large polaron's model doesn't describe. None of these numbers for the electrons counts as a value, since in r²SCAN another valley at a point near k = (0.42, 0.39, −0.16), or a flat stretch of the band, lies within 0.05 eV of their edge, and the model leaves that out.", "Holes, at the zone-boundary point k = (0.5, 0, 0): the conductivity mass is 3.0, and α uses ⟨√m⟩² = 3.4. Summed over the polar modes, α is 5.62, and with a mean phonon of 56 meV the length √(ħ/2mω) is 4.5 Å. The polaron is bound by 346 meV, and its mass is 35. With the band's anisotropy, the coupling is taken to add to the polaron's mass as α = 6.74 would in a round band. By direction and band, the masses run from about 2.0 to 11 or more, so one mass stands for them only roughly. The polaron's binding and mass count as no value, since so strongly coupled a carrier may well trap itself and hop, which a large polaron's model doesn't describe."]}, "run_times": {"this_property": ["r²SCAN DFPT Γ-point phonons, permittivity and Born charges with their ground state (36 atoms, 20 k-points, further k-points of its own for the field's response): 5.7 min on 16 vCPUs (Intel Xeon).", "r²SCAN single point with band energies, 5 runs (36 atoms, 20 k-points): from 18 s (bands at 34 k-points) to 36 s (bands at 105 k-points) on 16 vCPUs, summing to 2.2 min.", "Together these used 2.1 vCPU-hours."]}}